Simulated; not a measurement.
{"property": "capture of carriers at a defect's level", "host": "wurtzite GaN", "formula": "GaN", "space_group": "P6_3mc", "defect": "Os on a site of Ga", "symbol": "Os_Ga", "level": "(+1/0)", "series": ["Capture at the levels of Os_Ga in wurtzite GaN", "Capture at the (+1/0) level of Os_Ga in wurtzite GaN, alone and with a neighbouring defect", "Capture at the (+1/0) level of defects on a site of Ga in wurtzite GaN", "Capture at the (+1/0) level of Os on a cation's site, in several hosts"], "method": "Every value is calculated by DFT, and not measured, in our plane-wave PAW DFT code. Each is under its method's name: the screened hybrid HSE06; DD-r²SCAN, which is r²SCAN with a share of 1/ε∞ = 0.184 of unscreened exact exchange; the middle-range hybrid HISS; or plain r²SCAN, whose gap is too narrow. The cell has 156 sites, on r²SCAN's lattice, with one mean-value k-point and smooth cutoffs centred on 480 eV (HSE06 and HISS) and 540 eV (DD-r²SCAN and r²SCAN). Each charge's start came from a search of many sites, shapes and spins in r²SCAN and HSE06. HSE06 relaxed those starts. To find two states that a downhill path joins, one charge's structure is then given the other charge and relaxed. Each method relaxed both states at those spins, and followed each along the line through the minima, with closed shells kept unpolarised. Lower electronic states were searched for at both minima's structures, and not at the other points. The points take a looser SCF tolerance than the default, which moved a test's energy by under 0.2 meV. Where the carrier leaves its orbital on the defect, the difference of the two curves is extended as a straight line. Levels have Kumagai and Oba's correction (Phys. Rev. B 89, 195205), and count from that method's own band edges. The ions beyond the cell are added, as a second vibration that a point charge displaces, to the relaxation energies, Huang–Rhys factors, light, barriers and cross-sections. Cross-sections follow Alkauskas, Yan and Van de Walle (Phys. Rev. B 90, 075202), on each method's anharmonic curves. All take HSE06's electron–phonon coupling with the bands within 26 meV of the edge, uncorrected for the cell's charge, and a point charge's Sommerfeld factor at HSE06's harmonic mean mass. That analysis is by our own code. There is no spin–orbit coupling, dispersion term, vibrational entropy or narrowing of the gap by vibrations.", "lab_check": {"result": "This kind missed most of the marks that were set before it was compared with measurements. Only its levels passed. The figures are HSE06's, mostly for Si, Ge and GaN, and no gate oxide or silicon nitride was checked.", "levels": "Passed in HSE06 and DD-r²SCAN, and missed in the other two. 55 of 57 were found, and missed by 0.13 eV on average (10% of the gap), and by up to 0.67. DD-r²SCAN's missed by 0.13, HISS's by 0.18 and r²SCAN's by 0.28. Differences within a host missed by 0.14 eV, which is 90% of their mean size, though those over 0.2 eV had the right sign in 93% of pairs. The only three in oxides (Ga₂O₃ and ZnO) were all about 0.4 eV too shallow (34 to 71% of their depth). HSE06's gaps of GaN and AlN are 8% too narrow, and the other hybrids' 5 to 16% too wide. Oxides' gaps may be further off.", "relaxation_energies": "Missed. 20 were too large by 0.17 eV on average (53% of the measured mean), as an offset and not a factor, and the other hybrids' were larger still. In GaN about 0.07 eV of that comes from how the measured ones are defined. Changes within a host were good to 28%, and those over 0.1 eV had the right sign in 96% of pairs. Ten phonon energies were 37% too low, largely as they leave out the ions beyond the cell.", "light": "Missed. All 16 energies were too low, by 0.45 eV on average (17%; DD-r²SCAN's missed by 12% and HISS's by 11%) and by up to 1.3 in ZnO, though changes over 0.2 eV within a host all had the right sign. Ten widths in GaN were within 11% on average, but their order was unreliable.", "cross_sections": "Missed badly. 30 of 44 got a value. The 16 that release under three times their relaxation energy were off by a median factor of 10, and by up to 10⁵. The other 14 were off by a median factor of about 6,000, and by up to 10¹⁰ or more, nearly all too low, as were all 7 at attractive centres.", "barriers": "Missed. The cross-sections' own had a value for only 11, which missed by 0.02 eV on average, or as much as their size. Of the 16 classical barriers on the curves, 8 were under 0.1 eV, and the rest were 0.12 to 2.3 eV. So a high barrier or a small cross-section here doesn't show that the real capture is slow."}, "known_error": "A random sample, of 69 levels of 25 defects, was repeated in HSE06 in a cell about twice as large, at one k-point. In gaps over 2 eV the levels moved by 0.3% of the gap on average, the relaxation energies by 1.5% of their mean and the barriers by 5% of theirs. In narrower gaps those were 1.3%, 7% and 27%, the last mostly in a few cases. Cross-sections typically moved under twofold, but at worst by over 10⁵ (in Ge). By the later, fuller set of those repeats, about one in nine distances between the minima, and one in seven Huang–Rhys factors, moved by 10% or more. Searching 26 crossings in all coordinates changed their barriers by about 20% of their mean, and lowered 5 by over 0.1 eV. In a small cell, VASP's HSE06 repeated 172 sums of the two relaxation energies to 0.3% of their mean in the wider gaps, and to 0.5% in the narrower. In one more it ended in another electronic state, and was 55% higher. A barrier that rests on an extended curve is rough. Searching 47 defects again, with three times the random moves, found a state that was over 0.1 eV lower at 5 of their 154 stable charges (3%), all in oxides.", "definitions": "Q is the mass-weighted distance along the straight line from the higher charge's minimum (x = 0) to the lower's (x = 1). A charge's relaxation energy is its energy at the other's structure above its own minimum. Its phonon energy is from the cell's curvature along Q about that minimum, and its Huang–Rhys factor counts the phonons in its relaxation. A barrier on the curves is the least classical energy at which the two states meet, with the carrier at its band's edge. Tunnelling or a crossing off the line can make a real activation energy far lower, and a repulsive centre's field adds to it. Marcus's is (released − λ)²/4λ, for the mean relaxation energy λ, where the two are within twofold. A capture is inverted if it releases more than the final charge's relaxation energy. Light's energies are vertical ones, between the level and that band's edge. They're given where they lie in the gap and both charges keep the carrier on the defect, and don't show that it glows. A width is at half height, for a Gaussian. It takes one vibration along the line for all those in the cell, and so is narrower than they would give wherever soft and stiff ones both take part. A cross-section is for direct capture by many phonons alone, into one final structure, and is the coefficient over √(3kT/m), with the density-of-states mass. It leaves out capture through excited or hydrogen-like states, other vibrations, Auger capture and light, so a real one can be far larger. The carrier is taken to be in its band, though many oxides trap holes by themselves. A host's atom between the sites, with an empty site beside it, has sometimes just swung aside by about 1 Å, with its bonds whole. A small v is a vacancy.", "notes_with_values_in_HSE06_unless_they_name_another_method": ["Some of these results are doubtful; see the notes after them."], "band_gap_eV": {"HSE06": 3.21, "DD-r²SCAN": 3.69, "HISS": 4.06, "r²SCAN": 2.36}, "level_above_valence_band_eV": {"HSE06": 2.87, "DD-r²SCAN": 3.05, "HISS": 3.16, "r²SCAN": 2.37}, "distance_between_the_minima_u½Å": {"HSE06": 2.56, "DD-r²SCAN": 2.28, "HISS": 1.98, "r²SCAN": 3.03}, "longest_move_of_an_atom_Å": {"HSE06": 0.18, "DD-r²SCAN": 0.18, "HISS": 0.16, "r²SCAN": 0.2}, "part_of_each_relaxation_energy_from_ions_beyond_the_cell_eV": 0.14, "states": [{"charge": 1, "net_spin_μB": 0, "structure_in_HSE06": "One Os lies on a 4-fold site of Ga, with 4 N at 1.95 to 2.02 Å.", "relaxation_energy_eV": {"HSE06": 0.68, "DD-r²SCAN": 0.7, "HISS": 0.73, "r²SCAN": 0.65}, "phonon_energy_meV": {"HSE06": 26, "DD-r²SCAN": 30, "HISS": 36, "r²SCAN": 22}, "Huang_Rhys_factor": {"HSE06": 22.0, "DD-r²SCAN": 20.0, "HISS": 18.0, "r²SCAN": 25.0}}, {"charge": 0, "net_spin_μB": 1, "structure_in_HSE06": "One Os lies on a 4-fold site of Ga, with 4 N at 1.97 to 2.07 Å.", "relaxation_is_a_rough_one_from_an_extended_curve_in": "r²SCAN", "relaxation_energy_eV": {"HSE06": 0.6, "DD-r²SCAN": 0.63, "HISS": 0.69, "r²SCAN": 0.49}, "phonon_energy_meV": {"HSE06": 26, "DD-r²SCAN": 29, "HISS": 35, "r²SCAN": 21}, "Huang_Rhys_factor": {"HSE06": 19.0, "DD-r²SCAN": 18.0, "HISS": 17.0, "r²SCAN": 19.0}}], "electron_capture": {"reaction": "Os_Ga(+1) + e⁻ → Os_Ga(0)", "centre": "attractive", "energy_released_eV": {"HSE06": 0.34, "DD-r²SCAN": 0.64, "HISS": 0.9, "r²SCAN": -0.01}, "barrier_rests_on_an_extended_curve_in": "HISS", "barrier_on_the_curves_eV": {"HSE06": 0.03, "DD-r²SCAN": 0.0, "HISS": 0.02}, "Marcus's_barrier_eV": {"HSE06": 0.03, "DD-r²SCAN": 0.0, "HISS": 0.01, "r²SCAN": 0.15}, "emitted_light_eV": {"HISS": 0.21}, "absorbed_light_that_frees_the_carrier_eV": {"HSE06": 1.03, "DD-r²SCAN": 1.33, "HISS": 1.63, "r²SCAN": 0.64}, "doubts_on_the_cross_section": "An attractive centre often captures much faster through its hydrogen-like states.", "direct_multiphonon_cross_section_at_300_K_cm²": {"HSE06": 4.3e-15, "DD-r²SCAN": 1.4e-14, "HISS": 6.5e-15, "r²SCAN": 3.2e-17}, "its_range_among_the_hybrids_in_decades": 0.5, "in_HSE06": {"coupling_eV_per_u½Å": 0.016, "coupling_taken_at": "Os_Ga(0)", "Sommerfeld_factor_at_300_K": 7.4, "coefficient_at_300_K_cm³_per_s": 1.1e-07, "cross_section_cm²": {"150 K": 7.1e-15, "450 K": 3.1e-15}, "its_activation_energy_near_300_K_eV": -0.02}}, "hole_capture": {"reaction": "Os_Ga(0) + h⁺ → Os_Ga(+1)", "centre": "neutral", "energy_released_eV": {"HSE06": 2.87, "DD-r²SCAN": 3.05, "HISS": 3.16, "r²SCAN": 2.37}, "Marcus's_barrier_eV": {"HSE06": 1.94, "DD-r²SCAN": 2.16, "HISS": 2.12, "r²SCAN": 1.41}, "emitted_light_eV": {"HSE06": 2.19, "DD-r²SCAN": 2.36, "HISS": 2.43, "r²SCAN": 1.72}, "its_width_at_0_K_eV": {"HSE06": 0.39, "DD-r²SCAN": 0.41, "HISS": 0.43, "r²SCAN": 0.37}, "absorbed_light_that_frees_the_carrier_eV": {"DD-r²SCAN": 3.68, "HISS": 3.85}, "doubts_on_the_cross_section": "In HSE06 the capture releases over three times its relaxation energy, where one vibration gives far too little, and other routes usually take over.", "direct_multiphonon_cross_section_at_300_K_cm²": {"HSE06": "under 1e-24", "DD-r²SCAN": "under 1e-24", "HISS": "under 1e-24", "r²SCAN": "under 1e-24"}, "in_HSE06": {"coupling_eV_per_u½Å": 0.013, "coupling_taken_at": "Os_Ga(+1)", "Sommerfeld_factor_at_300_K": 1.0}}, "agreement_between_methods": {"the_level_lies": {"in the gap's upper half": "HSE06, DD-r²SCAN and HISS", "outside the gap": "r²SCAN"}, "the_lower_barrier_on_the_curves_is": {"the electron's": "HSE06, DD-r²SCAN, HISS and r²SCAN"}, "the_electron's_capture_is": {"not inverted": "HSE06 and r²SCAN", "inverted": "DD-r²SCAN and HISS"}, "the_hole's_capture_is": {"inverted": "HSE06, DD-r²SCAN, HISS and r²SCAN"}, "range_of_λ_among_the_hybrids_as_percent_of_its_mean": 10}, "atoms_in_HSE06": {"orbital_that_takes_the_carrier": "By Löwdin's projections at x = 0.5 and one k-point, which can make like atoms differ, it has 52% on Os1 (mostly d), 12% on N3 (mostly p), 7% on N1 (mostly p) and 6% on N2 (mostly p), and 3% on the half of the atoms that is furthest from the defect.", "bonds_and_near_distances_that_change_most_Å_from_+1_to_0": ["N1–Os1 1.946 → 2.046", "N2–Os1 1.946 → 2.045", "N1–Ga2 1.984 → 1.919", "Ga1–N2 1.985 → 1.919", "N3–Ga4 1.985 → 1.932", "N3–Ga3 1.985 → 1.933"], "columns": "atom | place at x = 0, in Å from the defect's middle | move to x = 1, in Å | moments at x = 0 and 1, in μB | Bader charges likewise", "nearest_atoms": ["Os1 | 0.00 0.00 0.00 | 0.00 0.15 -0.03 | 0.00 0.63 | 1.44 1.15", "N1 | 1.62 -0.93 -0.54 | 0.00 -0.07 0.00 | 0.00 0.05 | -1.49 -1.55", "N2 | -1.62 -0.93 -0.54 | 0.00 -0.06 0.00 | 0.00 0.05 | -1.49 -1.55", "N3 | 0.00 1.87 -0.54 | 0.00 0.18 -0.03 | 0.00 0.04 | -1.49 -1.58", "N4 | 0.00 0.00 2.02 | 0.00 0.01 0.01 | 0.00 0.02 | -1.50 -1.53", "Ga1 | -1.60 -2.80 0.13 | 0.01 0.00 -0.01 | 0.00 0.02 | 1.68 1.69", "Ga2 | 1.60 -2.80 0.13 | -0.01 0.00 -0.01 | 0.00 0.02 | 1.68 1.69", "Ga3 | 1.63 2.79 0.13 | 0.01 0.02 0.00 | 0.00 0.01 | 1.68 1.68", "Ga4 | -1.63 2.79 0.13 | -0.01 0.02 0.00 | 0.00 0.01 | 1.68 1.68"]}, "curves_in_HSE06": {"columns": "x | Q in u½Å | the cell's energy in eV above its own minimum, of Os_Ga(+1) | of Os_Ga(0). Brackets mark a point that the curve leaves out, as one charge's electrons are changing their state there or before it, and a dash one that wasn't obtained.", "points": ["-2.20 | -5.63 | 2.584 | –", "-1.60 | -4.10 | 1.393 | –", "-1.04 | -2.68 | 0.598 | –", "-0.51 | -1.30 | 0.141 | (0.861)", "0.00 | 0.00 | 0.000 | 0.455", "0.25 | 0.64 | 0.034 | 0.270", "0.50 | 1.28 | 0.136 | 0.124", "0.75 | 1.92 | 0.305 | 0.032", "1.00 | 2.56 | 0.540 | 0.000", "1.53 | 3.92 | 1.242 | 0.148", "2.06 | 5.27 | 2.216 | 0.604", "2.60 | 6.68 | 3.483 | 1.397", "3.19 | 8.18 | 5.104 | 2.591"]}, "host_crystal": {"primitive_cell_Å": ["3.1839 0.0000 0.0000", "-1.5920 2.7574 0.0000", "0.0000 0.0000 5.1846"], "supercell_matrix": [[3, -1, 1], [-2, -3, 2], [1, -2, -2]], "nearest_image_Å": 12.6, "means_over_directions_in_r²SCAN": {"optical_permittivity": 5.43, "static_permittivity": 9.95, "mean_longitudinal_optical_phonon_meV": 91}, "masses_of_one_band_and_valley_in_HSE06": {"electron": {"density_of_states": 0.2, "harmonic_mean": 0.2}, "hole": {"density_of_states": 1.4, "harmonic_mean": 0.51}}}, "notes_on_the_results": {"notes_with_values_in_HSE06_unless_they_name_another_method": ["In r²SCAN the level lies outside the gap, so one of the two charges would give up its carrier to a band."]}, "run_times": ["HSE06 relaxation and search for lower electronic states in our DFT code, 3 runs (156 atoms): 36 to 41 s each on one H200.", "HSE06 in our DFT code: both charges' relaxations, the points of both curves, and the searches for lower electronic states (156 atoms): 258 s on one H200.", "HSE06 relaxation of the perfect supercell, and band edges in the primitive cell, in our DFT code (156 atoms): 19 s on one H200.", "HSE06 electron–phonon couplings with the band edges in our DFT code (156 atoms): 123 s on one H200.", "DD-r²SCAN in our DFT code: both charges' relaxations, the points of both curves, and the searches for lower electronic states (156 atoms): 292 s on one H200.", "DD-r²SCAN relaxation of the perfect supercell, and band edges in the primitive cell, in our DFT code (156 atoms): 14 s on one H200.", "HISS in our DFT code: both charges' relaxations, the points of both curves, and the searches for lower electronic states (156 atoms): 381 s on one H200.", "HISS relaxation of the perfect supercell, and band edges in the primitive cell, in our DFT code (156 atoms): 28 s on one H200.", "r²SCAN in our DFT code: both charges' relaxations, the points of both curves, and the searches for lower electronic states (156 atoms): 1,621 s on 32 vCPUs (Intel Xeon).", "r²SCAN relaxation of the perfect supercell, and band edges in the primitive cell, in our DFT code (156 atoms): 72 s on 32 vCPUs (Intel Xeon)."]}